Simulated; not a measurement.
{"subject": "a clean grain boundary", "material": "Mo (bcc)", "boundary": "Σ41 (540)[001] symmetric tilt boundary", "method": "Plane-wave PAW DFT in our DFT code, at 0 K, without vibrations or spin–orbit coupling. The cell is a periodic bicrystal of 128 atoms, with two equivalent boundaries about 16 Å apart. r²SCAN relaxed its atoms (to 0.01 eV/Å, from a shaken start in place of the program's test for saddles) and its third vector, with the other two held at r²SCAN's bulk lattice. The boundary's energy is the bicrystal's excess over the perfect crystal, on the same k-points in the plane. The work of separation is the energy to part one boundary into two faces in the same repeat, so it has no plastic work and no larger reconstruction. The faces are as the cut leaves them, and may keep part of the boundary. r²SCAN relaxed the faces on a coarser mesh, and their energy is on the bicrystal's. The values in PBEsol and RPBE are single points on r²SCAN's structures, scaled evenly to each method's own bulk volume. The bicrystal's mesh has 56 k-points, a Gaussian smearing of 0.15 eV is extrapolated to none, and the smooth cutoff's middle is 450 eV in r²SCAN, 450 eV in PBEsol and 450 eV in RPBE. The search for lower electronic states was on for these energies.", "search": "Potentials only proposed the structures. 2,029 trials, many with annealing, varied the grains' slide and the boundary's number of atoms, in one coincidence cell alone. Most ran on the learned potential NEP89, and the learned potential PET-MAD ranked the best. The first two searches, which were independent, ended on the same energy. r²SCAN relaxed 4 candidates, and this is the lowest that ended soundly, or the simplest within 0.003 J/m² plus 0.7% of it. The cut is the weakest that the potential found among 94 flat and wavy ones, with the two weakest compared in r²SCAN.", "lab_check": "This sort missed its lab check, of clean boundaries in metals. The median of three of our higher-energy boundaries stood for a polycrystal. The energies were measured hot, and ours are at 0 K. Works of separation are unchecked.", "our_tests": "These are of samples from all our crystals. Of 62 boundaries searched again, about three times as long and from other seeds, 4 fell by 3 to 5% in energy and no other by over 1%. In 30, grains 1.7 times as thick changed the energy by 1.3% on average (at most 6.5%), and the excess volume by 0.03 Å (10% of its mean). Relaxing 13 again, with no symmetry and the program's own tolerances and test for saddles, left 12 within 0.5%, while one grain of the other transformed. On six, VASP's r²SCAN was within 3% of our DFT code's in the work of separation, and in the energy within 4%, or 0.003 J/m² for a twin of 0.02.", "geometry": {"relation": "The upper grain is the lower one turned by 180° about the boundary's normal.", "disorientation_deg": 12.7, "lower_grain's_directions": {"x": "[001]", "y": "[4-50]"}, "r²SCAN_lattice_constants_A": [3.151, 3.151, 3.151], "in_series": ["symmetric tilt about [001], at 77.3° (the tilt angle, which is 0° on (100))"]}, "boundary_energy_J_m2": {"r²SCAN": 1.458, "PBEsol": 1.42, "RPBE": 1.313}, "work_of_separation_J_m2": {"r²SCAN": 4.93, "PBEsol": 5.17, "RPBE": 4.26}, "agreement": "The methods agree on the sign of the boundary's energy, and span 10% of r²SCAN's value. The methods agree on the sign of the work of separation, and span 18% of r²SCAN's value.", "r²SCAN_form": {"about": "A bond joins atoms within 3.8 Å. An atom is disturbed if its nearest shells, of twelve or more atoms, lie, as a root mean square, over a tenth of the shortest bond from their places in either grain. A hole's radius is the distance from its middle to the nearest nucleus. Counts are for one boundary.", "excess_volume_A3_per_A2": 0.13, "repeat_in_coincidence_cells": 1, "repeat's_area_A2": 63.6, "the_boundary's_plane_is": "no mirror or glide plane", "disturbed_atoms_per_nm2": 26.7, "net_bonds_missing_per_nm2": 0.0, "bonds_cut_in_separation_per_nm2": 58.2, "shortest_distances_A": {"bicrystal": {"Mo–Mo": 2.44}, "bulk": {"Mo–Mo": 2.73}}, "roomiest_hole's_radius_A": {"bicrystal": 2.02, "bulk": 1.76}}, "r²SCAN_sites": {"about": "The 12 most disturbed of the boundary's unlike sites, and then the bulk's.", "columns": ["element", "height_over_the_boundary_A", "in_each_repeat", "bonds", "shortest_bond_A", "mean_bond_A", "voronoi_volume_A3", "bader_charge_e"], "rows": [["Mo", 0.0, 1, 14, 2.47, 2.96, 15.4, -0.07], ["Mo", 0.0, 1, 16, 2.68, 3.14, 18.0, 0.08], ["Mo", 1.04, 2, 13, 2.44, 2.88, 15.4, -0.06], ["Mo", 2.05, 2, 13, 2.47, 2.86, 15.2, -0.06], ["Mo", 1.35, 2, 15, 2.61, 3.06, 17.4, 0.06], ["Mo", 0.0, 1, 14, 2.68, 2.96, 16.3, -0.02], ["Mo", 0.0, 1, 14, 2.61, 2.89, 15.3, 0.01], ["Mo", 0.0, 1, 14, 2.67, 2.92, 15.7, 0.01], ["Mo", 2.59, 2, 14, 2.61, 2.97, 16.8, 0.03], ["Mo", 1.16, 2, 14, 2.61, 2.94, 16.0, -0.02], ["Mo", 3.1, 2, 14, 2.51, 2.94, 15.4, -0.03], ["Mo", 1.1, 2, 14, 2.6, 2.9, 15.5, 0.01], ["Mo", "bulk", null, 14, 2.73, 2.91, 15.6, 0.0]]}, "r²SCAN_other_forms": [{"repeat_in_coincidence_cells": 1, "boundary_energy_J_m2": 1.531, "excess_volume_A3_per_A2": 0.13}, {"repeat_in_coincidence_cells": 1, "boundary_energy_J_m2": 1.688, "excess_volume_A3_per_A2": 0.15}], "r²SCAN_structure": {"about": "The relaxed bicrystal, in Cartesian Å. One boundary lies at z = 15.87, and the other at about 0.", "cell": [[3.151, 0.0, 0.0], [0.0, 20.175, 0.0], [0.0, 0.0, 31.749]], "atoms": ["Mo 1.58 7.48 0.00", "Mo 0.00 5.24 0.00", "Mo 1.58 11.92 0.00", "Mo 0.00 9.71 0.00", "Mo 0.00 14.09 0.00", "Mo 2.22 16.43 1.04", "Mo 0.69 18.67 1.10", "Mo 2.25 0.71 1.16", "Mo 0.59 2.85 1.35", "Mo 1.78 5.15 2.05", "Mo 0.13 7.40 2.17", "Mo 1.70 9.62 2.24", "Mo 0.17 11.83 2.35", "Mo 1.84 13.96 2.59", "Mo 0.49 16.21 3.10", "Mo 2.12 18.49 3.30", "Mo 0.52 0.51 3.47", "Mo 2.02 2.67 3.73", "Mo 0.30 4.90 4.12", "Mo 1.80 7.17 4.34", "Mo 0.22 9.40 4.49", "Mo 1.83 11.58 4.66", "Mo 0.31 13.74 4.90", "Mo 1.98 15.97 5.22", "Mo 0.46 18.22 5.48", "Mo 2.03 0.26 5.72", "Mo 0.41 2.45 5.97", "Mo 1.91 4.67 6.27", "Mo 0.29 6.91 6.52", "Mo 1.84 9.13 6.72", "Mo 0.27 11.32 6.92", "Mo 1.89 13.51 7.15", "Mo 0.37 15.73 7.41", "Mo 1.99 17.96 7.68", "Mo 0.44 0.00 7.94", "Mo 1.99 2.21 8.19", "Mo 0.37 4.44 8.46", "Mo 1.89 6.66 8.73", "Mo 0.27 8.85 8.95", "Mo 1.84 11.05 9.15", "Mo 0.29 13.26 9.36", "Mo 1.91 15.51 9.60", "Mo 0.41 17.73 9.90", "Mo 2.03 19.92 10.16", "Mo 0.46 1.96 10.39", "Mo 1.98 4.21 10.65", "Mo 0.31 6.43 10.97", "Mo 1.83 8.59 11.22", "Mo 0.22 10.78 11.39", "Mo 1.80 13.00 11.54", "Mo 0.30 15.28 11.76", "Mo 2.02 17.51 12.15", "Mo 0.52 19.66 12.41", "Mo 2.12 1.68 12.58", "Mo 0.49 3.96 12.77", "Mo 1.84 6.21 13.29", "Mo 0.17 8.35 13.53", "Mo 1.70 10.56 13.63", "Mo 0.13 12.77 13.70", "Mo 1.78 15.03 13.82", "Mo 0.59 17.33 14.52", "Mo 2.25 19.46 14.71", "Mo 0.69 1.50 14.77", "Mo 2.22 3.75 14.83", "Mo 0.00 6.09 15.87", "Mo 1.58 12.69 15.87", "Mo 0.00 14.94 15.87", "Mo 1.58 8.26 15.87", "Mo 0.00 10.47 15.87", "Mo 0.93 3.75 16.91", "Mo 2.46 1.50 16.98", "Mo 0.90 19.46 17.03", "Mo 2.57 17.33 17.23", "Mo 1.37 15.03 17.93", "Mo 3.02 12.77 18.05", "Mo 1.45 10.56 18.12", "Mo 2.98 8.35 18.22", "Mo 1.31 6.21 18.46", "Mo 2.67 3.96 18.98", "Mo 1.03 1.68 19.17", "Mo 2.63 19.66 19.34", "Mo 1.13 17.51 19.60", "Mo 2.85 15.28 19.99", "Mo 1.35 13.00 20.21", "Mo 2.94 10.78 20.36", "Mo 1.32 8.59 20.53", "Mo 2.84 6.43 20.77", "Mo 1.17 4.21 21.10", "Mo 2.69 1.96 21.36", "Mo 1.12 19.92 21.59", "Mo 2.74 17.73 21.85", "Mo 1.24 15.51 22.15", "Mo 2.87 13.26 22.39", "Mo 1.31 11.05 22.60", "Mo 2.88 8.85 22.79", "Mo 1.26 6.66 23.02", "Mo 2.78 4.44 23.29", "Mo 1.16 2.21 23.55", "Mo 2.71 0.00 23.81", "Mo 1.16 17.96 24.07", "Mo 2.78 15.73 24.34", "Mo 1.26 13.51 24.60", "Mo 2.88 11.32 24.83", "Mo 1.31 9.13 25.03", "Mo 2.87 6.91 25.23", "Mo 1.24 4.67 25.48", "Mo 2.74 2.45 25.77", "Mo 1.12 0.26 26.03", "Mo 2.69 18.22 26.27", "Mo 1.17 15.97 26.53", "Mo 2.84 13.74 26.85", "Mo 1.32 11.58 27.09", "Mo 2.94 9.40 27.26", "Mo 1.35 7.17 27.41", "Mo 2.85 4.90 27.63", "Mo 1.13 2.67 28.02", "Mo 2.63 0.51 28.28", "Mo 1.03 18.49 28.45", "Mo 2.67 16.21 28.65", "Mo 1.31 13.96 29.16", "Mo 2.98 11.83 29.40", "Mo 1.45 9.62 29.51", "Mo 3.02 7.40 29.58", "Mo 1.37 5.15 29.70", "Mo 2.57 2.85 30.40", "Mo 0.90 0.71 30.59", "Mo 2.46 18.67 30.65", "Mo 0.93 16.43 30.71"]}, "run_times": ["search for the boundary's low forms, on the learned potential NEP89 (in LAMMPS) and the learned potential PET-MAD, 2 runs: 551 to 1,034 s each on 16 vCPUs (AMD EPYC).", "r²SCAN relaxation of the bulk, in our DFT code (1 atoms): 12 s on 16 vCPUs (AMD EPYC).", "r²SCAN relaxation of one form of the boundary, with single points of it and of the perfect crystal, in our DFT code, 4 runs (128 atoms): 940 to 1,805 s each on 16 vCPUs (AMD EPYC, Intel Xeon).", "r²SCAN single points of the bicrystal and the perfect crystal, in our DFT code, 3 runs (128 atoms): 1,822 to 3,321 s each on 32 vCPUs (AMD EPYC, Intel Xeon).", "search for the weakest cut, on the learned potential PET-MAD (128 atoms): 62 s on 16 vCPUs (Intel Xeon).", "r²SCAN relaxation and single point of the cleaved cell, in our DFT code, 2 runs (128 atoms): 1,443 to 1,832 s each on 32 vCPUs (Intel Xeon).", "PBEsol relaxation of the bulk, in our DFT code (1 atoms): 13 s on 16 vCPUs (AMD EPYC).", "PBEsol single points of the bicrystal and the perfect crystal, in our DFT code, in which at least one calculation stopped for want of memory: 1,270 s on 16 vCPUs (AMD EPYC).", "PBEsol single points of the bicrystal and the perfect crystal, in our DFT code (128 atoms): 1,561 s on 32 vCPUs (Intel Xeon).", "PBEsol single point of the cleaved cell, in our DFT code (128 atoms): 711 s on 32 vCPUs (AMD EPYC).", "RPBE relaxation of the bulk, in our DFT code (1 atoms): 13 s on 16 vCPUs (AMD EPYC).", "RPBE single points of the bicrystal and the perfect crystal, in our DFT code (128 atoms): 994 s on 16 vCPUs (Intel Xeon).", "RPBE single point of the cleaved cell, in our DFT code (128 atoms): 758 s on 32 vCPUs (Intel Xeon)."]}